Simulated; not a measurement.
{"formula": "Ag2CdSnS4", "space_group": "Pc", "property": "infrared spectrum", "method": {"name": "r²SCAN+rVV10, from the harmonic vibrations at Γ and the Born charges, with the response to a field in r²SCAN", "program": "dft", "known_error": "In our tests of r²SCAN on 200 measured infrared and Raman lines of 41 crystals, half of the frequencies were within 1.6% and nine in ten within 7%, soft ones worst, but no intensity was compared with a measurement."}, "notes": ["By symmetry, the optical modes are 22A′ + 23A″, seen in both Raman and infrared spectra.", "Only a few kinds of bond are examined in naming a mode's motion, so it may also stretch others.", "The lines are at their harmonic, transverse frequencies. Stability away from Γ wasn't calculated. Intensities are areas, averaged over directions and for a mole of the formula as it's written. A relative one has the largest as 100. Brackets give the direction of the field that is absorbed. Only the main shares of the kinetic energy are given.", "The values leave out spin–orbit coupling.", "The remaining notes are on the crystal's structure and ground state.", "r²SCAN+rVV10 puts Cu's and Ag's filled d levels too high, so such a compound's gap is typically 0.6 to 1.1 eV too narrow, and can close."], "caution": "Some of these results are doubtful; see the notes after them.", "values": {"infrared_active_lines": 45, "strongest_line_cm-1": 348, "its_intensity_km_per_mol": 220, "total_intensity_km_per_mol": 1861, "highest_polar_longitudinal_frequency_cm-1": 365, "lines": [{"frequency_cm-1": 27, "symmetry": "A″ (∥ b)", "relative_intensity": 0, "raman_active": true, "kinetic_energy": "Ag 68%"}, {"frequency_cm-1": 28, "symmetry": "A″ (∥ b)", "relative_intensity": 0, "raman_active": true, "kinetic_energy": "Ag 70%"}, {"frequency_cm-1": 29, "symmetry": "A′ (⊥ b)", "relative_intensity": 0, "raman_active": true, "kinetic_energy": "Ag 74%"}, {"frequency_cm-1": 31, "symmetry": "A′ (⊥ b)", "relative_intensity": 0, "raman_active": true, "kinetic_energy": "Ag 69%"}, {"frequency_cm-1": 41, "symmetry": "A′ (⊥ b)", "relative_intensity": 0, "raman_active": true, "kinetic_energy": "Ag 77%"}, {"frequency_cm-1": 43, "symmetry": "A″ (∥ b)", "relative_intensity": 0, "raman_active": true, "kinetic_energy": "Ag 57%, Cd 29%"}, {"frequency_cm-1": 49, "symmetry": "A″ (∥ b)", "relative_intensity": 0, "raman_active": true, "kinetic_energy": "Ag 63%, Cd 26%"}, {"frequency_cm-1": 51, "symmetry": "A′ (⊥ b)", "relative_intensity": 0, "raman_active": true, "kinetic_energy": "Cd 46%, Ag 41%"}, {"frequency_cm-1": 54, "symmetry": "A″ (∥ b)", "relative_intensity": 0, "raman_active": true, "kinetic_energy": "Ag 61%, Sn 24%"}, {"frequency_cm-1": 59, "symmetry": "A″ (∥ b)", "relative_intensity": 0, "raman_active": true, "kinetic_energy": "Ag 45%, Cd 22%, Sn 22%"}, {"frequency_cm-1": 60, "symmetry": "A′ (⊥ b)", "relative_intensity": 0, "raman_active": true, "kinetic_energy": "Ag 54%, Sn 31%"}, {"frequency_cm-1": 65, "symmetry": "A″ (∥ b)", "relative_intensity": 0, "raman_active": true, "kinetic_energy": "Cd 46%, Ag 24%, Sn 20%"}, {"frequency_cm-1": 69, "symmetry": "A′ (⊥ b)", "relative_intensity": 0, "raman_active": true, "kinetic_energy": "Cd 35%, Ag 32%, Sn 23%"}, {"frequency_cm-1": 71, "symmetry": "A′ (⊥ b)", "relative_intensity": 0, "raman_active": true, "kinetic_energy": "Ag 35%, Cd 34%, Sn 23%"}, {"frequency_cm-1": 97, "symmetry": "A″ (∥ b)", "relative_intensity": 0, "raman_active": true, "kinetic_energy": "Ag 58%, Cd 37%"}, {"frequency_cm-1": 105, "symmetry": "A″ (∥ b)", "relative_intensity": 0, "raman_active": true, "kinetic_energy": "Sn 44%, Ag 39%"}, {"frequency_cm-1": 113, "symmetry": "A′ (⊥ b)", "relative_intensity": 9, "raman_active": true, "kinetic_energy": "Ag 39%, Sn 26%, Cd 24%"}, {"frequency_cm-1": 119, "symmetry": "A″ (∥ b)", "relative_intensity": 10, "raman_active": true, "kinetic_energy": "Sn 37%, Cd 35%"}, {"frequency_cm-1": 121, "symmetry": "A′ (⊥ b)", "relative_intensity": 3, "raman_active": true, "kinetic_energy": "Ag 36%, Sn 34%, Cd 20%"}, {"frequency_cm-1": 129, "symmetry": "A′ (⊥ b)", "relative_intensity": 2, "raman_active": true, "kinetic_energy": "Sn 36%, Ag 28%, Cd 27%"}, {"frequency_cm-1": 129, "symmetry": "A″ (∥ b)", "relative_intensity": 0, "raman_active": true, "kinetic_energy": "Sn 44%, Ag 24%, Cd 20%"}, {"frequency_cm-1": 203, "symmetry": "A′ (⊥ b)", "relative_intensity": 4, "raman_active": true, "kinetic_energy": "S 86%", "motion": "stretches Ag–S"}, {"frequency_cm-1": 204, "symmetry": "A″ (∥ b)", "relative_intensity": 69, "raman_active": true, "kinetic_energy": "S 82%", "motion": "stretches Ag–S"}, {"frequency_cm-1": 210, "symmetry": "A″ (∥ b)", "relative_intensity": 8, "raman_active": true, "kinetic_energy": "S 90%", "motion": "stretches Ag–S"}, {"frequency_cm-1": 214, "symmetry": "A′ (⊥ b)", "relative_intensity": 96, "raman_active": true, "kinetic_energy": "S 84%", "motion": "stretches Ag–S"}, {"frequency_cm-1": 219, "symmetry": "A″ (∥ b)", "relative_intensity": 26, "raman_active": true, "kinetic_energy": "S 90%", "motion": "stretches Ag–S"}, {"frequency_cm-1": 221, "symmetry": "A′ (⊥ b)", "relative_intensity": 62, "raman_active": true, "kinetic_energy": "S 83%", "motion": "stretches Ag–S"}, {"frequency_cm-1": 229, "symmetry": "A′ (⊥ b)", "relative_intensity": 7, "raman_active": true, "kinetic_energy": "S 98%", "motion": "stretches Ag–S"}, {"frequency_cm-1": 231, "symmetry": "A″ (∥ b)", "relative_intensity": 0, "raman_active": true, "kinetic_energy": "S 91%", "motion": "stretches Ag–S"}, {"frequency_cm-1": 241, "symmetry": "A″ (∥ b)", "relative_intensity": 0, "raman_active": true, "kinetic_energy": "S 85%"}, {"frequency_cm-1": 249, "symmetry": "A′ (⊥ b)", "relative_intensity": 70, "raman_active": true, "kinetic_energy": "S 85%"}, {"frequency_cm-1": 254, "symmetry": "A′ (⊥ b)", "relative_intensity": 24, "raman_active": true, "kinetic_energy": "S 94%"}, {"frequency_cm-1": 263, "symmetry": "A″ (∥ b)", "relative_intensity": 15, "raman_active": true, "kinetic_energy": "S 87%"}, {"frequency_cm-1": 263, "symmetry": "A′ (⊥ b)", "relative_intensity": 44, "raman_active": true, "kinetic_energy": "S 86%"}, {"frequency_cm-1": 263, "symmetry": "A″ (∥ b)", "relative_intensity": 8, "raman_active": true, "kinetic_energy": "S 92%"}, {"frequency_cm-1": 275, "symmetry": "A′ (⊥ b)", "relative_intensity": 17, "raman_active": true, "kinetic_energy": "S 88%"}, {"frequency_cm-1": 282, "symmetry": "A″ (∥ b)", "relative_intensity": 15, "raman_active": true, "kinetic_energy": "S 90%"}, {"frequency_cm-1": 334, "symmetry": "A″ (∥ b)", "relative_intensity": 4, "raman_active": true, "kinetic_energy": "S 98%", "motion": "stretches Sn–S"}, {"frequency_cm-1": 335, "symmetry": "A′ (⊥ b)", "relative_intensity": 11, "raman_active": true, "kinetic_energy": "S 97%", "motion": "stretches Sn–S"}, {"frequency_cm-1": 335, "symmetry": "A′ (⊥ b)", "relative_intensity": 54, "raman_active": true, "kinetic_energy": "S 83%, Sn 17%", "motion": "stretches Sn–S"}, {"frequency_cm-1": 339, "symmetry": "A′ (⊥ b)", "relative_intensity": 71, "raman_active": true, "kinetic_energy": "S 81%, Sn 18%", "motion": "stretches Sn–S"}, {"frequency_cm-1": 341, "symmetry": "A″ (∥ b)", "relative_intensity": 22, "raman_active": true, "kinetic_energy": "S 79%, Sn 20%", "motion": "stretches Sn–S"}, {"frequency_cm-1": 347, "symmetry": "A″ (∥ b)", "relative_intensity": 78, "raman_active": true, "kinetic_energy": "S 81%, Sn 18%", "motion": "stretches Sn–S"}, {"frequency_cm-1": 348, "symmetry": "A′ (⊥ b)", "relative_intensity": 100, "raman_active": true, "kinetic_energy": "S 83%, Sn 16%", "motion": "stretches Sn–S"}, {"frequency_cm-1": 349, "symmetry": "A″ (∥ b)", "relative_intensity": 17, "raman_active": true, "kinetic_energy": "S 81%, Sn 19%", "motion": "stretches Sn–S"}]}, "structure": {"cell": {"a": 6.73, "b": 7.037, "c": 10.608, "beta": 129.5}, "sites": [["Ag", "2a", 0, 0.1566, 0], ["Ag", "2a", 0.2629, 0.3293, 0.7515], ["Cd", "2a", 0.7474, 0.324, 0.2448], ["Sn", "2a", 0.4981, 0.1742, 0.4981], ["S", "2a", 0.1353, 0.3306, 0.2552], ["S", "2a", 0.3736, 0.1474, 0.9961], ["S", "2a", 0.6271, 0.3324, 0.7421], ["S", "2a", 0.8579, 0.1781, 0.5]], "relaxed_in": "r²SCAN+rVV10", "starting_structure": "a calculated one from the Open Quantum Materials Database"}, "ground_state": {"method": "r²SCAN+rVV10", "program": "dft", "energy_above_hull_meV_per_atom": 6, "magnetic_order": "none"}, "notes_on_the_results": {"notes": ["The second strongest line, at 214 cm⁻¹, is 96% as strong as the strongest, so a small error could make them change places.", "The Born charges, as means over directions and each element's atoms, are 1.07 for Ag, 2.27 for Cd, 3.08 for Sn and −1.87 for S. A line's dipole needn't follow from the mean Born charges, since their principal values run from −2.82 to −1.22 for S."]}, "run_times": {"this_property": ["r²SCAN+rVV10 finite-difference Γ-point phonons with their ground state (16 atoms, 72 k-points): 17 min on 16 vCPUs (Intel Xeon).", "r²SCAN DFPT permittivity and Born charges with their ground state (16 atoms, 72 k-points, 294-point k-mesh for the density and further k-points of its own for the field's response): 6.6 min on 16 vCPUs (AMD EPYC).", "Together these used 6.2 vCPU-hours."]}}